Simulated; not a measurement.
{"material": "amorphous SiO₂/largely crystalline HfO₂ with an oxide layer of 50% Be and 50% V", "family": "dipole layers between amorphous silica and largely crystalline hafnia", "design": {"dopant": "V", "codopant": "Be", "share": 50}, "added_cations_1e14_per_cm2": {"Be": 3.63, "V": 3.63}, "method": "Learned potentials made this structure. NEP89 quenched the two films, and PET-MAD relaxed them, and then, with every mass set to 25 u, melted the middle of the stack at 5000 K, held it at 3200 K for 4.5 ps, cooled it to 1400 K in 9 ps and then to 100 K, and relaxed it. r²SCAN at 500 eV (PAW, Γ point, dipole correction) then relaxed it for up to 12 steps, towards 0.12 eV/Å. Atoms tagged 0 stayed where the potentials put them, and those tagged 2 moved as one body. The undoped stacks' and crystalline oxides' values were calculated beforehand in the DFT code, with the same PAW files. A threshold shift is the vacuum step of a blank, which is the same stack with a layer of HfO₂, less this stack's.", "check_against_measurements": "This method missed its check: for six elements, differences between mean shifts were 0.32 V off, where 0.25 was allowed and predicting no change gives 0.44. That supports a large change's direction, and not its size. The other quantities are unchecked. No measured shift was compared for Be. No measured shift was compared for V.", "limits": "There is no silicon channel, gate metal or fixed charge, and the layer was put at the interface by hand. The potentials have no explicit long-range electrostatics. PET-MAD's energies favour large dipoles more than r²SCAN's do, so it probably exaggerates differences between layers. The slab's free faces can set its gap. The melt's height is fixed by an assumed volume for each oxide, which the added thickness mostly repeats.", "note": "This is one small glass. Its step scatters from glass to glass by 0.6 to 1.2 V, depending on the layer, so only the mean of many is a prediction. A state's shares are as the DFT code divides it among the atoms, and another division would give other shares.", "zero_of_the_shifts": "The blank only adds HfO₂ to HfO₂, which should shift nothing, yet its vacuum step lies 0.26 ± 0.05 V from that of the stack with no layer, for an unknown cause. So the zero of these shifts is unsure by about that much, and those from the blank were mostly more negative than the measured ones.", "threshold_shift_of_all_cells_V": {"mean": 0.004, "standard_error": 0.084, "cells": 123, "mean_from_the_stack_with_no_layer": 0.261}, "r2SCAN": {"vacuum_step_hafnia_less_silica_eV": -1.913, "slab_gap_eV": 1.512, "highest_filled_state_shares": {"O": 0.94, "Si": 0.02, "Hf": 0.0, "Be": 0.03, "V": 0.0}, "lowest_empty_state_shares": {"O": 0.25, "Si": 0.0, "Hf": 0.02, "Be": 0.0, "V": 0.72}, "threshold_shift_V": 0.574, "largest_force_left_eV_per_angstrom": 0.043, "dopants": {"Be": {"effective_coordination_number": 2.99, "oxygen_bond_angstrom": 1.576, "share_of_its_oxygens_on_Si": 0.7, "share_of_its_oxygens_on_Hf": 0.2}, "V": {"effective_coordination_number": 3.67, "oxygen_bond_angstrom": 1.714, "share_of_its_oxygens_on_Si": 0.29, "share_of_its_oxygens_on_Hf": 0.29}}, "Si_O_Si_bridges": 42, "oxygens_on_one_Si": 12, "O_O_bonds": 0}, "structure_from_the_learned_potentials": {"cell_angstrom": [10.5, 10.5, 29.0], "elements": "O Si O O O O Si O O O Si O O O Si O O Si O Si O Si O O O Si O Si Si O Si Si O O O O Si O O O O O Si O O O O O Si Si Si Si O O O O O O O O Si O O Si Si Si O O Si O Si O Hf O O O Hf Hf Hf O O O Hf Hf O O O Hf Hf O O Hf O O O O Hf O O Hf Hf Hf O O O O O O Hf O Hf O O O O O Hf O Hf Hf O Hf O Hf O O O O O O Hf O Hf O O O O O Hf Hf O O O O O Be O O O O Be O Be O V O V O O V O O Be O O V", "tags": "1010111101100101101110101000101111011100001000010010101001000001011011002222222111221221121211111221122211222111212121212121212122112212121112111111111111111111111111", "positions_angstrom": [[6.043, 2.97, 13.597], [9.276, 6.598, 8.944], [0.054, 10.487, 11.857], [2.996, 5.014, 5.227], [7.151, 2.052, 11.373], [8.423, 8.94, 12.467], [9.005, 5.354, 11.734], [1.054, 1.778, 13.495], [1.563, 6.036, 6.958], [8.723, 6.378, 10.468], [1.202, 1.139, 11.986], [9.256, 2.443, 7.511], [2.486, 1.594, 8.951], [8.734, 2.458, 13.489], [8.118, 1.306, 7.4], [6.757, 10.016, 10.758], [3.751, 6.881, 10.494], [5.619, 5.34, 8.498], [2.624, 0.606, 11.356], [3.427, 0.657, 9.951], [9.566, 5.983, 13.128], [3.418, 9.474, 7.481], [5.142, 2.565, 16.092], [8.483, 7.932, 8.425], [5.948, 9.418, 13.292], [4.455, 5.193, 5.93], [5.246, 6.572, 5.567], [1.819, 4.564, 6.294], [5.415, 8.489, 14.526], [4.248, 5.209, 7.588], [4.86, 3.363, 14.688], [0.892, 3.743, 10.377], [1.998, 6.538, 12.513], [10.224, 4.526, 11.104], [0.328, 7.123, 8.89], [6.284, 7.534, 11.554], [9.784, 9.631, 12.99], [2.294, 4.552, 10.726], [0.644, 3.569, 8.798], [4.739, 2.2, 7.644], [10.146, 8.079, 6.516], [4.772, 8.794, 6.905], [6.865, 9.019, 12.011], [6.522, 4.073, 7.979], [7.016, 1.912, 6.366], [3.622, 9.763, 9.084], [6.17, 6.789, 8.025], [4.923, 1.251, 10.188], [5.922, 2.996, 6.888], [5.887, 7.631, 6.652], [6.548, 1.067, 10.262], [8.675, 8.676, 7.0], [3.368, 3.045, 14.146], [8.685, 10.321, 7.049], [0.818, 2.285, 10.959], [0.257, 4.085, 6.191], [2.465, 3.141, 6.815], [6.713, 7.471, 14.864], [2.119, 8.528, 7.334], [7.323, 1.287, 8.815], [10.026, 3.853, 7.644], [3.101, 0.407, 6.748], [5.366, 3.873, 5.628], [5.226, 6.442, 11.11], [0.922, 7.451, 7.397], [7.421, 2.955, 12.73], [2.065, 7.926, 15.313], [9.201, 5.213, 8.045], [2.948, 5.815, 11.458], [5.731, 5.305, 10.09], [3.167, 1.871, 7.496], [7.318, 8.254, 6.162], [9.598, 2.356, 22.244], [8.243, 9.359, 23.704], [2.992, 5.855, 23.714], [8.242, 5.855, 23.706], [9.61, 5.854, 22.237], [6.941, 4.103, 23.343], [9.61, 9.357, 22.235], [4.166, 9.387, 20.087], [4.028, 0.536, 18.024], [7.184, 6.872, 17.601], [1.696, 7.605, 23.344], [6.948, 7.606, 23.335], [8.878, 4.612, 15.358], [8.184, 0.619, 21.754], [5.793, 2.358, 23.772], [10.276, 2.266, 17.962], [8.071, 7.541, 19.589], [2.934, 4.098, 21.763], [1.202, 0.911, 18.63], [1.688, 0.607, 23.351], [1.676, 6.016, 19.621], [7.757, 9.197, 16.553], [9.342, 5.746, 20.107], [4.478, 7.627, 18.156], [7.783, 0.606, 19.604], [0.54, 2.356, 23.773], [5.463, 4.103, 21.959], [5.304, 2.43, 18.012], [2.83, 4.244, 19.631], [4.358, 5.856, 22.241], [0.214, 4.103, 21.961], [5.802, 5.861, 23.764], [10.188, 1.724, 16.001], [6.858, 9.158, 19.314], [2.947, 7.608, 21.76], [5.462, 0.61, 21.959], [4.346, 2.357, 22.25], [3.775, 2.375, 19.978], [2.884, 0.49, 19.663], [4.15, 5.898, 20.1], [5.804, 9.354, 23.765], [0.148, 9.481, 16.534], [5.473, 7.607, 21.947], [9.278, 2.34, 20.011], [6.941, 0.608, 23.342], [6.541, 0.78, 17.933], [4.358, 9.357, 22.243], [5.407, 9.574, 17.795], [2.984, 2.358, 23.732], [2.971, 7.685, 19.595], [8.185, 4.097, 21.755], [7.878, 3.985, 19.646], [0.551, 5.859, 23.768], [9.215, 0.512, 18.205], [2.992, 9.359, 23.715], [6.675, 2.332, 19.875], [0.214, 0.61, 21.96], [2.933, 0.619, 21.764], [5.484, 5.796, 18.385], [1.681, 7.996, 17.854], [1.69, 4.103, 23.35], [8.235, 2.358, 23.723], [0.614, 5.957, 16.507], [0.225, 7.606, 21.951], [9.232, 4.065, 18.071], [8.198, 7.608, 21.75], [0.129, 9.531, 18.66], [0.075, 5.553, 18.477], [9.269, 9.352, 20.161], [0.55, 9.353, 23.766], [1.648, 9.284, 19.971], [9.579, 0.066, 14.293], [6.807, 5.891, 19.9], [10.011, 0.183, 15.764], [0.84, 4.242, 14.425], [9.717, 7.573, 18.314], [2.83, 9.291, 12.961], [4.43, 5.53, 12.312], [1.876, 3.03, 14.092], [4.269, 7.442, 14.035], [9.876, 1.777, 14.244], [5.08, 9.31, 15.856], [10.107, 5.38, 14.748], [9.516, 7.352, 15.503], [0.798, 7.776, 16.393], [4.062, 4.293, 18.102], [4.963, 4.967, 14.973], [2.055, 8.046, 13.49], [0.365, 8.452, 13.377], [7.695, 4.482, 12.106], [4.59, 5.932, 13.931], [1.199, 3.704, 18.585], [6.56, 4.079, 18.06], [7.883, 7.653, 16.133]]}, "structure_after_r2SCAN": {"cell_angstrom": [10.5, 10.5, 29.0], "elements": "O Si O O O O Si O O O Si O O O Si O O Si O Si O Si O O O Si O Si Si O Si Si O O O O Si O O O O O Si O O O O O Si Si Si Si O O O O O O O O Si O O Si Si Si O O Si O Si O Hf O O O Hf Hf Hf O O O Hf Hf O O O Hf Hf O O Hf O O O O Hf O O Hf Hf Hf O O O O O O Hf O Hf O O O O O Hf O Hf Hf O Hf O Hf O O O O O O Hf O Hf O O O O O Hf Hf O O O O O Be O O O O Be O Be O V O V O O V O O Be O O V", "tags": "1010111101100101101110101000101111011100001000010010101001000001011011002222222111221221121211111221122211222111212121212121212122112212121112111111111111111111111111", "positions_angstrom": [[5.991, 2.916, 13.516], [9.276, 6.598, 8.944], [0.043, 10.26, 11.678], [2.996, 5.014, 5.227], [7.146, 1.88, 11.375], [8.361, 8.758, 12.268], [8.966, 5.237, 11.656], [0.967, 1.591, 13.374], [1.563, 6.036, 6.958], [8.704, 6.313, 10.444], [1.104, 0.976, 11.86], [9.256, 2.443, 7.511], [2.486, 1.594, 8.951], [8.68, 2.352, 13.446], [8.118, 1.306, 7.4], [6.658, 9.903, 10.649], [3.608, 6.609, 10.55], [5.619, 5.34, 8.498], [2.599, 0.589, 11.337], [3.419, 0.648, 9.942], [9.48, 5.858, 13.059], [3.418, 9.474, 7.481], [4.94, 2.24, 15.871], [8.483, 7.932, 8.425], [5.916, 9.294, 13.211], [4.455, 5.193, 5.93], [5.246, 6.572, 5.567], [1.819, 4.564, 6.294], [5.406, 8.292, 14.396], [4.248, 5.209, 7.588], [4.75, 3.196, 14.565], [0.84, 3.57, 10.377], [1.946, 6.14, 12.606], [10.239, 4.449, 11.091], [0.328, 7.123, 8.89], [6.158, 7.43, 11.482], [9.742, 9.404, 12.788], [2.31, 4.186, 10.815], [0.644, 3.569, 8.798], [4.739, 2.2, 7.644], [10.146, 8.079, 6.516], [4.772, 8.794, 6.905], [6.788, 8.898, 11.892], [6.522, 4.073, 7.979], [7.016, 1.912, 6.366], [3.622, 9.763, 9.084], [6.17, 6.789, 8.025], [4.907, 1.246, 10.182], [5.922, 2.996, 6.888], [5.887, 7.631, 6.652], [6.518, 0.983, 10.219], [8.675, 8.676, 7.0], [3.276, 2.977, 13.928], [8.685, 10.321, 7.049], [0.586, 2.084, 10.842], [0.257, 4.085, 6.191], [2.465, 3.141, 6.815], [6.701, 7.25, 14.651], [2.119, 8.528, 7.334], [7.323, 1.287, 8.815], [10.026, 3.853, 7.644], [3.101, 0.407, 6.748], [5.366, 3.873, 5.628], [5.126, 6.292, 11.123], [0.922, 7.451, 7.397], [7.383, 2.845, 12.672], [1.994, 7.819, 15.12], [9.201, 5.213, 8.045], [2.924, 5.474, 11.528], [5.702, 5.228, 10.078], [3.167, 1.871, 7.496], [7.318, 8.254, 6.162], [9.313, 2.031, 21.981], [7.958, 9.034, 23.442], [2.708, 5.53, 23.452], [7.958, 5.53, 23.443], [9.326, 5.529, 21.974], [6.657, 3.778, 23.081], [9.326, 9.032, 21.973], [3.913, 9.072, 19.789], [3.738, 0.252, 17.779], [6.906, 6.676, 17.354], [1.411, 7.28, 23.082], [6.663, 7.281, 23.073], [8.74, 4.496, 15.277], [7.9, 0.294, 21.491], [5.508, 2.033, 23.51], [10.042, 1.979, 17.76], [7.795, 7.212, 19.317], [2.65, 3.773, 21.5], [0.93, 0.61, 18.436], [1.404, 0.282, 23.089], [1.408, 5.692, 19.367], [7.8, 8.955, 16.293], [9.085, 5.458, 19.838], [4.176, 7.279, 17.904], [7.54, 0.29, 19.345], [0.256, 2.031, 23.511], [5.179, 3.778, 21.697], [5.065, 2.096, 17.792], [2.584, 3.926, 19.369], [4.074, 5.531, 21.979], [-0.07, 3.778, 21.698], [5.518, 5.536, 23.501], [10.055, 1.473, 15.81], [6.591, 8.847, 19.138], [2.662, 7.283, 21.497], [5.178, 0.285, 21.697], [4.062, 2.032, 21.988], [3.519, 2.057, 19.749], [2.607, 0.187, 19.417], [3.886, 5.561, 19.829], [5.519, 9.029, 23.503], [0.02, 9.266, 16.316], [5.189, 7.282, 21.685], [9.024, 2.031, 19.77], [6.657, 0.284, 23.08], [6.264, 0.418, 17.733], [4.073, 9.032, 21.981], [5.082, 9.24, 17.716], [2.7, 2.034, 23.47], [2.694, 7.342, 19.347], [7.901, 3.772, 21.492], [7.618, 3.695, 19.377], [0.267, 5.534, 23.505], [8.969, 0.214, 17.951], [2.707, 9.034, 23.453], [6.43, 2.031, 19.608], [-0.07, 0.285, 21.698], [2.649, 0.294, 21.502], [5.227, 5.465, 18.042], [1.431, 7.728, 17.669], [1.405, 3.778, 23.088], [7.95, 2.033, 23.46], [0.554, 5.729, 16.292], [-0.059, 7.281, 21.688], [8.992, 3.771, 17.835], [7.913, 7.283, 21.488], [-0.112, 9.225, 18.428], [-0.167, 5.264, 18.194], [9.012, 9.018, 19.894], [0.266, 9.028, 23.504], [1.39, 8.974, 19.755], [9.506, -0.148, 14.07], [6.531, 5.573, 19.595], [9.857, -0.056, 15.552], [0.697, 3.985, 14.296], [9.412, 7.259, 17.992], [2.795, 8.86, 12.461], [4.442, 5.299, 12.333], [1.778, 2.863, 13.937], [4.24, 7.26, 13.932], [9.823, 1.601, 14.107], [5.046, 9.032, 15.759], [10.015, 5.175, 14.631], [9.491, 7.155, 15.274], [0.675, 7.581, 16.125], [3.813, 3.941, 17.846], [4.846, 4.781, 15.026], [2.002, 7.79, 13.276], [0.316, 8.218, 13.167], [7.667, 4.338, 11.989], [4.545, 5.751, 13.943], [0.958, 3.411, 18.315], [6.323, 3.759, 17.782], [7.838, 7.407, 15.961]]}, "run_times": ["melt and quench of 2 cells with the learned potential PET-MAD, 64 runs (166 atoms): 1,975 to 5,824 s each on 4 vCPUs (AMD EPYC, Intel Xeon).", "r²SCAN relaxation, 127 runs (166 atoms): 112 to 1,187 s each on 16 vCPUs (AMD EPYC, Intel Xeon).", "HSE06 single point, 4 runs (166 atoms): 580 to 856 s each on 16 vCPUs (AMD EPYC, Intel Xeon)."]}